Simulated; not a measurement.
{"title": "H₂O replacing SH on (*O)₃Si(SH), on α-cristobalite SiO₂(101) with 4.9 single silanols per nm²", "sort": "exchange of an end group", "process": "chemical etching, by neutral molecules or atoms in a vacuum, with no ions, light or solvent", "equation": "(*O)₃Si(SH) + H₂O(g) → (*O)₃Si(OH) + H₂S(g)", "notation": "A star marks an atom that is bound to the rest of the solid, a dot a dangling bond, and (g) one molecule or atom in the gas.", "surface": "α-cristobalite SiO₂(101) with 4.9 single silanols per nm². On the reacting Si atom, SH took the place of OH.", "molecules": ["H₂O, water"], "series": [{"series": "A molecule breaks one of a surface atom's bonds (the proton's relay: none; the surface: α-cristobalite SiO₂(101) with 4.9 single silanols per nm²; the site: 1; the bond: to SH; the atom's end groups: (SH); the atom's bonds to the solid: 3)", "what_changes": "the etchant", "here": "H₂O"}, {"series": "A molecule breaks one of a surface atom's bonds (the etchant: H₂O; the proton's relay: none; the surface: α-cristobalite SiO₂(101) with 4.9 single silanols per nm²; the site: 1; the atom's bonds to the solid: 3; the kind of bond: an end group's)", "what_changes": "the atom's end groups", "here": "(SH), bond to SH"}, {"series": "A molecule breaks one of a surface atom's bonds (the etchant: H₂O; the proton's relay: none; the atom's end groups: (SH); the atom's bonds to the solid: 3; the kind of bond: an end group's)", "what_changes": "the surface and its site", "here": "α-cristobalite SiO₂(101) with 4.9 single silanols per nm²; site 1; (*O)₃Si(SH); bond to SH"}], "method": {"slab": "The slab was cut from the bulk crystal, with two sheets of tetrahedra. Its lowest layers are held at the bulk's places, and their cut bonds are capped with H. Its top was annealed with the learned potential PET-MAD-S 1.6, and r²SCAN+rVV10 then chose among several forms. For this record DFT relaxed all but the 40 held atoms of the slab's 112 (Si₃₂H₁₆SO₆₃), in a periodic cell of 12.86 by 12.86 Å at 99° (1.63 nm²) that is 25 Å high. The cell's sides and the held atoms' places were set beforehand, with our DFT code, another plane-wave PAW code.", "dft": "Plane-wave PAW DFT in VASP 6.6.1, with a cutoff of 500 eV, the Γ point alone, Gaussian smearing of 0.01 eV and a dipole correction. Each gas is one molecule in a box, at the same cutoff. The PAW datasets are VASP's H_GW, O_GW_new, S_h and Si, whose projectors are applied in real space on slabs. Structures were converged on r²SCAN+rVV10's own forces, to 0.03 eV/Å unless a doubt says otherwise, by our optimiser, in which a learned potential only chooses the next point. Each energy is then a single point from a fresh start, with its total moment held at a whole number. Where a closed shell on a slab had orbitals that polarise easily, or a narrow gap, a start with opposed moments was tried too, and a triplet if that won, if the gap was narrow or, in r²SCAN+rVV10, if one atom had filled and empty levels close together. A molecule with a small gap was tried at other total moments. Other methods began from r²SCAN+rVV10's moments, and on a slab kept an open shell's total. The lowest state is given, and that search can miss a lower one. The values in HSE06-D3(BJ), rev-vdW-DF2 and RPBE are such single points on r²SCAN+rVV10's structures, and not those methods' own minima or saddles. RPBE has no dispersion term, so can put a state that dispersion binds, as it does a large adsorbed molecule, far too high. Short launches in RPBE start each run, seed its spins, and print the charges of r²SCAN+rVV10's orbitals, which they then hold still. Their energies and forces, of which VASP can warn, aren't used. HSE06's exact exchange is on VASP's coarser grid (PRECFOCK = Fast), which by an estimate puts about 1% of such cases off by 0.02 to 0.05 eV, or over 10% of a small value.", "search": "Paths were searched with the potential PET-MAD (PET-MAD-S 1.6, learned from r²SCAN without spin), with D3(BJ) added. From 1 choice of reacting atoms it relaxed 227 poses with the bonds half made, tried to climb from 29 of them to saddles, and drove the bonds from 16 other starts, and found 45 paths, repeats included. 8 of the lowest paths were then tried in DFT. The record gives one that runs downhill from the gas if there is one, and otherwise the lowest, preferring those without side reactions. Each saddle has a negative curvature in DFT, and was followed down on both sides. A lower path, or another reaction altogether, may exist. Any barrier between the gas and the path's start wasn't searched for in DFT. Beside those counts, a second search from 38 new starts, with another learned potential, offered DFT two further paths. The path that is given came from it. The lowest product was also sought by a second search, from new starts.", "clusters": "A value “on a cluster” is the slab's in HSE06-D3(BJ), plus the named method's less HSE06-D3(BJ)'s on H6O4SSi, which is cut from each structure around the reacting atoms, with H on its 3 cut bonds. A gas is its own cluster. Those runs are PySCF's, all-electron and scalar-relativistic (X2C), with density fitting and no counterpoise correction. The functionals are in x2c-TZVPPall with added diffuse functions, and the VV10 and rVV10 terms are evaluated on densities that were converged without them. CCSD(T) is on restricted Hartree–Fock orbitals in x2c-TZVPPall, with a frozen core, and without the empty natural orbitals that MP2 and HSE06 hardly fill. MP2 adds those orbitals and the step to x2c-QZVPPall with diffuse functions, without extrapolating. Whatever the cluster leaves out, such as most of a molecule's binding by dispersion, stays the hybrid's. As a test of the cut, the change from r²SCAN+rVV10 to HSE06-D3(BJ) in the barrier differs by 0.01 eV between cluster and slab, or 1% of that value. In six steps of deposition, ωB97M-V's values on a cluster lay a mean 0.07 eV (6%) from its values on the whole slab in our DFT code, mostly binding more, and 0.19 eV (25%) for one adsorption.", "zero_point_terms": "They are harmonic, from the vibrations of 9 atoms at and around the reacting bonds, with all the others held. DFT's are from central differences of 0.03 Å, which soften the turning of an X–H, so that a free H₂'s or HF's reads up to about 200i cm⁻¹. "}, "known_errors": ["Where 17 saddles from the same search were set against experiments, mostly for small molecules on silicon and metals, r²SCAN+rVV10's energy from the gas was off by 0.38 eV on average (70% of their mean size), and too low in 16. Against seven measured activation energies of eliminations from silanes, halodisilanes and germanes in the gas, r²SCAN+rVV10 with zero-point terms was off by 0.18 eV on average (8%), and missed our mark on the changes between like reactions (0.28 eV off, or about 100% of their mean size). On those molecules ωB97M-V (7%) and CCSD(T) (5%) met our marks. The highest step of one atom's removal didn't predict the measured activation energies of eight whole etches of Si and SiO₂, and missed our mark. Three of those, all by halogens or their atoms, had a stage for which no path to a stable product was found, and the other five were off by 0.8 eV on average (about 80%). These checks, and any counts of repeated searches, are from calculations in our DFT code, another code. The quickest 26 of 28 steps that were searched afresh in both codes had the same sort of outcome, though in one a search found only a part of the path. Their r²SCAN+rVV10 barriers and other energies differed by a mean 0.018 eV (under 2%), and by at most 0.05 eV but for two reaction energies (0.13 and 0.28 eV), whose searches probably found different products. The other 2 weren't compared.", "In a random 44 steps with a whole barrier, a harder search from another seed moved that by a mean 0.04 eV (3%), and lowered no highest saddle by over 0.05 eV, but in two it found only a barrier 0.3 or 0.5 eV (5 or 48%) higher. Of eight with a partial or stray path, it lowered one by 1.05 eV (75% of those barriers' mean). Of 11 with no barrier, it gave a saddle in one. ", "Energies are electronic ones, extrapolated to no smearing, with no zero-point, thermal or entropy terms and no spin–orbit coupling. They hold for this slab and coverage, and the slab's size wasn't varied for this case."], "doubts": ["Some of these results are doubtful; see the notes after them."], "reacting_bonds": {"mechanism_searched": "The reacting Si atom gains OH, and the S atom from which it parts gains H.", "site_and_mechanism": "directly", "bonds_to_form": ["Si81–O113", "S111–H114"], "bonds_to_break": ["O113–H114", "Si81–S111"]}, "outcome": "One saddle was found on the path.", "values": [{"quantity": "barrier", "definition": "The energy of the saddle less that of the adsorbed complex. The path itself starts 1.21 eV above the latter, and no barrier between those two was calculated.", "eV": {"r²SCAN+rVV10": 1.32, "CCSD(T) on a cluster": 1.55, "HSE06-D3(BJ)": 1.42, "rev-vdW-DF2": 1.31, "RPBE": 1.47, "ωB97M-V on a cluster": 1.45}, "agreement": "The slab's 3 methods with dispersion span 0.11 eV, or 8% of r²SCAN+rVV10's value.", "zero_point_term_to_add_eV": {"r²SCAN+rVV10": -0.07}}, {"quantity": "saddle's energy from the gas", "definition": "The energy of the saddle less that of the reactants apart. It's negative where the saddle lies below the gas's level.", "eV": {"r²SCAN+rVV10": 0.56, "CCSD(T) on a cluster": 0.82, "HSE06-D3(BJ)": 0.69, "rev-vdW-DF2": 0.61, "RPBE": 1.06, "ωB97M-V on a cluster": 0.72}, "agreement": "The slab's 3 methods with dispersion agree on the sign, and span 0.13 eV, or 23% of r²SCAN+rVV10's value. RPBE, without dispersion, has the same sign as r²SCAN+rVV10.", "zero_point_term_to_add_eV": {"r²SCAN+rVV10": 0.03}}, {"quantity": "reverse barrier", "definition": "The energy of the saddle less that of the path's end.", "eV": {"r²SCAN+rVV10": 1.44, "CCSD(T) on a cluster": 1.68, "HSE06-D3(BJ)": 1.45, "rev-vdW-DF2": 1.38, "RPBE": 1.67, "ωB97M-V on a cluster": 1.55}, "agreement": "The slab's 3 methods with dispersion span 0.07 eV, or 5% of r²SCAN+rVV10's value.", "zero_point_term_to_add_eV": {"r²SCAN+rVV10": 0.01}}, {"quantity": "adsorption energy", "definition": "The energy of the adsorbed complex less that of the reactants apart. It's negative where the gas binds, before it reacts. Only places near the reacting sites were searched.", "eV": {"r²SCAN+rVV10": -0.75, "CCSD(T) on a cluster": -0.73, "HSE06-D3(BJ)": -0.73, "rev-vdW-DF2": -0.7, "RPBE": -0.41, "ωB97M-V on a cluster": -0.73}, "agreement": "The slab's 3 methods with dispersion agree on the sign, and span 0.05 eV, or 7% of r²SCAN+rVV10's value. RPBE, without dispersion, has the same sign as r²SCAN+rVV10.", "zero_point_term_to_add_eV": {"r²SCAN+rVV10": 0.1}}, {"quantity": "reaction energy", "definition": "The energy of the products apart less that of the reactants apart. It's negative where the step releases energy. The surface after was relaxed from this path's end, and may not be in its lowest form.", "eV": {"r²SCAN+rVV10": -0.52, "CCSD(T) on a cluster": -0.5, "HSE06-D3(BJ)": -0.38, "rev-vdW-DF2": -0.44, "RPBE": -0.52, "ωB97M-V on a cluster": -0.47}, "agreement": "The slab's 3 methods with dispersion agree on the sign, and span 0.14 eV, or 27% of r²SCAN+rVV10's value. RPBE, without dispersion, has the same sign as r²SCAN+rVV10.", "zero_point_term_to_add_eV": {"r²SCAN+rVV10": -0.04}}, {"quantity": "reaction energy before anything leaves", "definition": "The energy of the path's end less that of the reactants apart.", "eV": {"r²SCAN+rVV10": -0.88, "CCSD(T) on a cluster": -0.85, "HSE06-D3(BJ)": -0.76, "rev-vdW-DF2": -0.77, "RPBE": -0.61, "ωB97M-V on a cluster": -0.83}, "agreement": "The slab's 3 methods with dispersion agree on the sign, and span 0.12 eV, or 14% of r²SCAN+rVV10's value. RPBE, without dispersion, has the same sign as r²SCAN+rVV10.", "zero_point_term_to_add_eV": {"r²SCAN+rVV10": 0.02}}, {"quantity": "desorption energy of what leaves", "definition": "The energy of the products apart less that of the path's end. It includes the surface's relaxation afterwards, and no barrier to it was searched for.", "eV": {"r²SCAN+rVV10": 0.36, "CCSD(T) on a cluster": 0.35, "HSE06-D3(BJ)": 0.38, "rev-vdW-DF2": 0.33, "RPBE": 0.09, "ωB97M-V on a cluster": 0.35}, "agreement": "The slab's 3 methods with dispersion agree on the sign, and span 0.05 eV, or 14% of r²SCAN+rVV10's value. RPBE, without dispersion, has the same sign as r²SCAN+rVV10.", "zero_point_term_to_add_eV": {"r²SCAN+rVV10": -0.06}}], "rate_constants": {"about": "log₁₀ of rates in s⁻¹ over one saddle at one site, by harmonic transition-state theory. Each takes its method's energies, and r²SCAN+rVV10's quantum vibrations of the atoms that the zero-point terms cover, with those under 50 cm⁻¹ raised to that. The spread is that of the methods with dispersion. It isn't the whole error, since tunnelling, other paths, anharmonic motion and the other atoms' entropy are left out. None is given where a barrier is too low for the theory, or from a molecule that the method binds by under 3kT. They haven't been checked against measurements, and aren't rates of growth or etching.", "tables": [{"of": "From the gas over the saddle. It's for a free site and an ideal gas at 1 Torr, and holds while adsorbed molecules mostly desorb again. None is given where they would mostly fill the site.", "rates": [{"celsius": 25, "log10_per_second": {"r²SCAN+rVV10": null, "CCSD(T) on a cluster": null, "HSE06-D3(BJ)": null, "rev-vdW-DF2": -8.5, "RPBE": -16.1, "ωB97M-V on a cluster": null}}, {"celsius": 250, "log10_per_second": {"r²SCAN+rVV10": -3.6, "CCSD(T) on a cluster": -6.1, "HSE06-D3(BJ)": -4.7, "rev-vdW-DF2": -4.1, "RPBE": -8.4, "ωB97M-V on a cluster": -5.1}, "spread_in_decades": 2.5}, {"celsius": 600, "log10_per_second": {"r²SCAN+rVV10": -1.3, "CCSD(T) on a cluster": -2.8, "HSE06-D3(BJ)": -2.0, "rev-vdW-DF2": -1.6, "RPBE": -4.2, "ωB97M-V on a cluster": -2.2}, "spread_in_decades": 1.5}]}, {"of": "From the adsorbed complex over the saddle. The molecule can desorb instead, so this doesn't rank gases by how readily they react.", "rates": [{"celsius": 25, "log10_per_second": {"r²SCAN+rVV10": -8.5, "CCSD(T) on a cluster": -12.4, "HSE06-D3(BJ)": -10.2, "rev-vdW-DF2": -8.4, "RPBE": -11.1, "ωB97M-V on a cluster": -10.7}, "spread_in_decades": 4.0}, {"celsius": 250, "log10_per_second": {"r²SCAN+rVV10": 0.5, "CCSD(T) on a cluster": -1.8, "HSE06-D3(BJ)": -0.5, "rev-vdW-DF2": 0.6, "RPBE": -1.0, "ωB97M-V on a cluster": -0.8}, "spread_in_decades": 2.4}, {"celsius": 600, "log10_per_second": {"r²SCAN+rVV10": 5.2, "CCSD(T) on a cluster": 3.9, "HSE06-D3(BJ)": 4.7, "rev-vdW-DF2": 5.3, "RPBE": 4.3, "ωB97M-V on a cluster": 4.5}, "spread_in_decades": 1.4}]}, {"of": "Backwards from the path's end over the saddle. The molecule can desorb instead, so this doesn't rank gases by how readily they react.", "rates": [{"celsius": 25, "log10_per_second": {"r²SCAN+rVV10": -12.8, "CCSD(T) on a cluster": -16.7, "HSE06-D3(BJ)": -12.8, "rev-vdW-DF2": -11.8, "RPBE": null, "ωB97M-V on a cluster": -14.5}, "spread_in_decades": 4.9}, {"celsius": 250, "log10_per_second": {"r²SCAN+rVV10": -2.4, "CCSD(T) on a cluster": -4.6, "HSE06-D3(BJ)": -2.4, "rev-vdW-DF2": -1.8, "RPBE": null, "ωB97M-V on a cluster": -3.4}, "spread_in_decades": 2.8}, {"celsius": 600, "log10_per_second": {"r²SCAN+rVV10": 3.1, "CCSD(T) on a cluster": 1.7, "HSE06-D3(BJ)": 3.1, "rev-vdW-DF2": 3.4, "RPBE": null, "ωB97M-V on a cluster": 2.5}, "spread_in_decades": 1.7}]}]}, "notes": ["A separate search over sites and conformers found no product of this equation alone that lies more than 0.05 eV below this path's."], "states": {"about": "All of these are r²SCAN+rVV10's, unless a key names another method. An atom's number is its place in the cell, and a bonded neighbour is any atom within about 1.3 times the sum of the covalent radii, which at a saddle can be a mere contact. Energies count from the surface before the step, with any arriving gas far away. An imaginary wavenumber is from DFT's curvature along a direction that the optimiser's model gave, so its size is roughly a lower limit. Stiff vibrations are the harmonic ones above 1300 cm⁻¹, of the atoms around the reacting bonds alone. A slab's gap and edges are those of the whole thin slab at its k-points, surface states and underside included, so they aren't the material's own. Where a molecule has no bound empty level, its LUMO is a state of its box. The dipole is the whole cell's, and is positive where its positive end is on top. Bader's charges are from VASP's smooth valence density, in basins that critic2 found, and in tests lay up to 0.23 e from those of our DFT code (about 6% of Si's, and 10% of H's). ", "in_order": [{"state": "the surface before the step", "is": "a minimum", "lengths_Å": {"Si81–S111": 2.13}, "stiff_vibrations_per_cm": [2562], "bonded_neighbours_Å": {"Si81": "O85 1.62, O57 1.62, O78 1.62, S111 2.13", "S111": "H112 1.35, Si81 2.13"}, "bader_charges_e": {"Si81": 3.12, "S111": -0.7}, "gap_eV": {"r²SCAN+rVV10": 5.68, "HSE06-D3(BJ)": 6.45}, "band_edges_from_the_vacuum_eV": {"r²SCAN+rVV10": {"highest_filled": -7.3, "lowest_empty": -1.63}, "HSE06-D3(BJ)": {"highest_filled": -7.9, "lowest_empty": -1.45}}, "dipole_e_Å": -0.17}, {"state": "the arriving gas", "is": "a molecule of H₂O", "lengths_Å": {"O113–H114": 0.96}, "stiff_vibrations_per_cm": [1629, 3778, 3882], "bonded_neighbours_Å": {"O113": "H114 0.96, H115 0.96", "H114": "O113 0.96"}, "bader_charges_e": {"O113": -1.25, "H114": 0.62}, "homo_lumo_gap_eV": {"r²SCAN+rVV10": 7.19, "HSE06-D3(BJ)": 7.95}}, {"state": "the adsorbed complex", "is": "a minimum off the path, the lowest that was found with the gas whole, which may lie at another site", "energy_eV": -0.75, "lengths_Å": {"O113–H114": 0.96, "O113–H110": 1.79, "H115–O100": 1.8}, "stiff_vibrations_per_cm": [1651, 2557, 3432, 3831], "bonded_neighbours_Å": {"O100": "H104 0.97, Si76 1.64", "H110": "O107 0.97", "O113": "H114 0.96, H115 0.98", "H114": "O113 0.96", "H115": "O113 0.98"}, "bader_charges_e": {"O100": -1.48, "H110": 0.7, "O113": -1.31, "H114": 0.66, "H115": 0.68, "sum over the atoms from the gas": 0.03}, "gap_eV": {"r²SCAN+rVV10": 5.72, "HSE06-D3(BJ)": 6.42}, "dipole_e_Å": 0.13}, {"state": "the path's start", "is": "a minimum", "energy_eV": 0.45, "lengths_Å": {"Si81–O113": 1.82, "S111–H114": 2.24, "O113–H114": 0.98, "Si81–S111": 2.35}}, {"state": "the saddle", "is": "a saddle", "energy_eV": 0.56, "lengths_Å": {"Si81–O113": 1.76, "S111–H114": 1.96, "O113–H114": 1.03, "Si81–S111": 2.63}, "angles_deg": {"H114–O113–Si81": 103, "S111–Si81–O113": 73, "O113–H114–S111": 127, "Si81–S111–H114": 56}, "stiff_vibrations_per_cm": [1366, 2611, 2676, 2956], "bonded_neighbours_Å": {"Si81": "O85 1.61, O78 1.62, O57 1.66, O113 1.76, S111 2.63", "S111": "H112 1.34, Si81 2.63", "O113": "H115 1.01, H114 1.03, Si81 1.76", "H114": "O113 1.03"}, "bader_charges_e": {"Si81": 3.2, "S111": -0.56, "O113": -1.47, "H114": 0.63}, "gap_eV": {"r²SCAN+rVV10": 4.72, "HSE06-D3(BJ)": 5.39}, "dipole_e_Å": -0.06}, {"state": "the path's end", "is": "a minimum", "energy_eV": -0.88, "lengths_Å": {"Si81–O113": 1.63, "S111–H114": 1.35, "O113–H114": 2.11, "Si81–S111": 4.36}, "stiff_vibrations_per_cm": [2592, 2681, 3725], "bonded_neighbours_Å": {"Si81": "O85 1.61, O57 1.62, O78 1.62, O113 1.63", "S111": "H112 1.34, H114 1.35", "O113": "H115 0.97, Si81 1.63", "H114": "S111 1.35"}, "bader_charges_e": {"Si81": 3.24, "S111": 0.05, "O113": -1.49, "H114": 0.02}, "gap_eV": {"r²SCAN+rVV10": 5.77, "HSE06-D3(BJ)": 6.52}, "dipole_e_Å": -0.01}, {"state": "the surface after the step", "is": "a minimum", "lengths_Å": {"Si81–O113": 1.63}, "stiff_vibrations_per_cm": [3762], "bonded_neighbours_Å": {"Si81": "O85 1.62, O78 1.62, O57 1.62, O113 1.63", "O113": "H115 0.97, Si81 1.63"}, "bader_charges_e": {"Si81": 3.24, "O113": -1.48}, "gap_eV": {"r²SCAN+rVV10": 6.71, "HSE06-D3(BJ)": 7.76}, "band_edges_from_the_vacuum_eV": {"r²SCAN+rVV10": {"highest_filled": -8.31, "lowest_empty": -1.6}, "HSE06-D3(BJ)": {"highest_filled": -9.2, "lowest_empty": -1.45}}, "dipole_e_Å": -0.1}, {"state": "the leaving gas", "is": "a molecule of H₂S", "lengths_Å": {"S111–H114": 1.34}, "stiff_vibrations_per_cm": [2695, 2709], "bonded_neighbours_Å": {"S111": "H114 1.34, H112 1.34", "H114": "S111 1.34"}, "bader_charges_e": {"S111": 0.1, "H114": -0.05}, "homo_lumo_gap_eV": {"r²SCAN+rVV10": 6.15, "HSE06-D3(BJ)": 6.45}}]}, "structures": {"about": "Positions in Å of the reacting groups and the atoms that hold them, with the vacuum along +z. The minima and saddles are r²SCAN+rVV10's. The slab is periodic in its plane, so two bonded atoms may be printed a cell apart.", "the path's start": "O57 5.26 11.16 11.74; O78 3.64 12.92 12.41; Si81 5.02 12.27 13.00; O85 6.40 13.13 12.84; S111 4.44 13.35 15.01; H112 5.65 13.57 15.53; O113 4.95 10.84 14.11; H114 4.63 11.12 15.00; H115 4.99 9.84 13.93", "the saddle": "O57 5.28 11.19 11.64; O78 3.61 12.89 12.42; Si81 5.02 12.26 12.88; O85 6.32 13.22 12.86; S111 4.10 13.32 15.10; H112 5.07 13.47 16.02; O113 5.00 10.98 14.09; H114 4.53 11.42 14.89; H115 4.99 9.98 13.94", "the path's end": "O57 5.24 11.14 11.58; O78 3.69 13.09 12.43; Si81 5.04 12.25 12.74; O85 6.28 13.28 12.82; S111 2.82 13.26 16.36; H112 2.00 12.21 16.50; O113 4.82 11.51 14.18; H114 3.73 12.53 15.68; H115 4.95 10.55 14.21"}, "notes_on_the_results": {"doubts": ["The path's start lies 1.21 eV above the adsorbed complex. No path up to it was converged, so a higher saddle may lie there."]}, "run_times": ["relaxations with the learned potential PET-MAD and D3(BJ) (112 atoms): 74 s on 8 vCPUs (Intel Xeon).", "search for the step's paths with the learned potential PET-MAD and D3(BJ) (115 atoms): 4,165 s on 16 vCPUs (AMD EPYC).", "starts for a second search with the learned potential PET-MAD and D3(BJ) (115 atoms): 398 s on 8 vCPUs (AMD EPYC).", "searches for saddles and their ends with a learned potential, and not DFT (115 atoms): 56 s on one shared H100.", "single points on a second search's paths with the learned potential PET-MAD and D3(BJ) (115 atoms): 207 s on 4 vCPUs (AMD EPYC).", "search for the lowest product with the learned potential PET-MAD and D3(BJ) (115 atoms): 388 s on 16 vCPUs (Intel Xeon).", "first guesses at the step's saddles with the learned potential PET-MAD and D3(BJ) (115 atoms): 272 s on 16 vCPUs (Intel Xeon).", "relaxations with a learned potential, and not DFT (112 atoms): 38 s on one shared H100.", "checks of the proposed structures with the learned potential PET-MAD and D3(BJ) (115 atoms): 36 s on 8 vCPUs (Intel Xeon).", "single points of a molecule or a capped cluster in HSE06-D3(BJ), ωB97M-V, r²SCAN+rVV10, in a triple-zeta basis, in PySCF, 7 runs (3 to 12 atoms): 9 to 66 s each on 8 vCPUs (AMD EPYC, Intel Xeon).", "CCSD(T) of a molecule or a capped cluster in a triple-zeta basis, with MP2 in a quadruple-zeta one, in PySCF, 7 runs (3 to 12 atoms): 6 to 144 s each on 8 vCPUs (AMD EPYC, Intel Xeon)."]}